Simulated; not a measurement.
{"formula": "BaHfGeO5", "space_group": "C2/c", "property": "spin–orbit splittings at the band edges", "method": {"name": "r²SCAN with spin–orbit coupling", "program": "dft", "known_error": "In our tests on 11 semiconductors with no atom heavier than tellurium, r²SCAN's split-off energies were typically 5% under the measured ones (in Carrier and Wei, arXiv:cond-mat/0403409), while its gaps are usually too narrow, and its spin splittings have had only one test against measurement (Sakano et al., arXiv:1205.3005)."}, "notes": ["The bands, and so the gap, were made self-consistent with spin–orbit coupling, with no atom moved.", "The crystal has an inversion, which with time reversal keeps every level twofold, so no band's spins are split.", "Coordinates of k are in the reciprocal axes of the conventional cell.", "The remaining notes are on the crystal's structure and ground state.", "The gap in r²SCAN is typically 20 to 30% too narrow, by our tests."], "structure": {"cell": {"a": 7.142, "b": 9.547, "c": 7.619, "beta": 113.71}, "sites": [["Ba", "4e", 0, 0.3315, 0.25], ["Hf", "4a", 0, 0, 0], ["Ge", "4e", 0, 0.6875, 0.25], ["O", "4e", 0, 0.0649, 0.25], ["O", "8f", 0.0906, 0.206, 0.6108], ["O", "8f", 0.192, 0.425, 0.9054]], "relaxed_in": "r²SCAN", "starting_structure": "a calculated one from the Alexandria database"}, "values": {"r²SCAN_gap_without_the_coupling_eV": 4.23, "r²SCAN_gap_with_the_coupling_eV": 4.22, "valence_top_at": "zone-boundary point k = (0.5, 0.5, 0)", "conduction_bottom_at": "Γ", "valence_spin_splitting_meV": 0, "valence_spin_splitting_coefficient_α_eV_Å": 0, "conduction_spin_splitting_meV": 0, "conduction_spin_splitting_coefficient_α_eV_Å": 0}, "ground_state": {"method": "r²SCAN", "program": "dft", "energy_above_hull_meV_per_atom": 9, "magnetic_order": "none"}, "notes_on_the_results": {"notes": ["Without the coupling, neither edge is a threefold level that lies clear of the other bands, so no split-off energy is given."]}, "run_times": {"this_property": ["r²SCAN+SOC single point with band energies (16 atoms, 45 k-points, with a search for the band edges over many further k-points): 24 s on 16 vCPUs (AMD EPYC)."]}}